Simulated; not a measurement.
{"formula": "NiCl2", "space_group": "R-3m", "property": "the electronic permittivity and Born charges in a chosen functional, on the same structure", "method": {"name": "the electrons' response, starting from the crystal as relaxed in r²SCAN+U+rVV10 (U = 2.4 eV on Ni)", "program": "our DFT code", "settings": {"functional": "pbesol"}, "run_in": "PBEsol", "as_run": ["Our DFT code calculated the response to a field by perturbation theory in PBEsol, on the structure from r²SCAN+U+rVV10, in its magnetic order."], "by_quantity": ["birefringence: PBEsol, on the structure from r²SCAN+U+rVV10, of the electrons alone, at long wavelengths; in size", "electronic permittivity: PBEsol, on the structure from r²SCAN+U+rVV10", "refractive index: PBEsol, on the structure from r²SCAN+U+rVV10, of the electrons alone, at long wavelengths"], "in_general": "Perturbation theory in the chosen functional, with no U, gives the electrons' response to a uniform field, with local fields and exchange and correlation. The structure and magnetic order stay the ground state's, so a difference between functionals is the electrons' alone. Against about 20 crystals' measurements, the mean permittivity in PBEsol was typically 10% high, in r²SCAN 4% high and in HSE06 2% off, more at narrow gaps. Our DFT code, or in a repeat VASP, gives the permittivity and the Born charges, and our own scripts impose the crystal's symmetry and the charges' sum rule, and take square roots for the indices."}, "values": {"electronic_permittivity_in_PBEsol": 5.65, "refractive_index_in_PBEsol": 2.377, "birefringence_in_PBEsol": 0.463}, "structure": {"cell": {"a": 3.467, "c": 17.231}, "sites": [["Ni", "3a", 0, 0, 0], ["Cl", "6c", 0, 0, 0.2562]], "relaxed_in": "r²SCAN+U+rVV10 (U = 2.4 eV on Ni)", "starting_structure": "a measured one from the Crystallography Open Database"}, "notes_on_the_results": {"notes": ["Our DFT code calculated the response to a field by perturbation theory in PBEsol, on the structure from r²SCAN+U+rVV10, in its magnetic order.", "Electronic permittivity ε∞, with the ions held: 6.36 in the plane of a and b and 4.23 along c, with a mean of 5.65. Well below the gap and above the vibrations, the mean gives a refractive index of 2.377, and the birefringence is 0.463, with the lower index for a field along c.", "Born charges in e, as means over directions: Ni +1.64 (principal values +0.86, +2.02 and +2.02), Cl −0.82 (principal values −1.01, −1.01 and −0.43)."]}, "run_times": {"this_calculation": ["Our DFT code, PBEsol single point (6 atoms, 100 k-points, spin-polarised): 4 s on 4 vCPUs (AMD EPYC).", "Our DFT code, PBEsol DFPT permittivity and Born charges with their ground state (6 atoms, 100 k-points, 240-point k-mesh for the field's response in a reduced basis, spin-polarised): 6.3 min on 4 vCPUs (Intel Xeon).", "Together these used 26 vCPU-minutes."]}}